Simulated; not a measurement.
{"formula": "CaPtAl", "space_group": "Pnma", "property": "dilute substitutional solute", "of": {"solute": "Cu"}, "method": {"name": "r²SCAN supercell, relaxed in a fixed cell and corrected for its strain", "program": "dft", "known_error": "In pure non-magnetic metals, plain r²SCAN missed 22 measured heats of solution by 0.13 eV on average and up to 0.5, 32 changes of volume by 0.6 Å³ and up to 3.8, with transition metals' the worst, and 18 bindings with a vacancy by 0.07 eV and up to 0.2, and all three heats at saturation were 0.3 to 0.7 eV too high; no compound was checked."}, "notes": ["One atom of Cu took the place of one of Pt or Al or Ca in a supercell of 48 atoms that repeats every 10.6 Å, and the atoms were relaxed in the fixed cell. Each of three unlike sites was calculated.", "The values leave out spin–orbit coupling."], "caution": "The crystal's structure or ground state is in some doubt; see the notes after the results.", "structure": {"cell": {"a": 7.142, "b": 4.278, "c": 7.814}, "sites": [["Ca", "4c", 0.0246, 0.25, 0.1754], ["Pt", "4c", 0.2866, 0.25, 0.8802], ["Al", "4c", 0.1409, 0.25, 0.5627]], "relaxed_in": "r²SCAN", "starting_structure": "a measured one from the Crystallography Open Database"}, "values": {"replaces": "Pt", "heat_of_solution_from_its_element_eV": -0.08, "chemical_potential_of_the_replaced_atom_for_that_heat_from_its_element_eV": -2.37, "heat_of_solution_at_saturation_eV": 0.12, "change_of_volume_Å3_per_solute_atom": 0.5}, "ground_state": {"method": "r²SCAN", "program": "dft", "energy_above_hull_meV_per_atom": 0, "magnetic_order": "none"}, "notes_on_the_results": {"notes": ["Its heat of solution on Pt is −0.08 eV, counted from fcc Cu (space group Fm-3m), so dissolving it gives off heat. That is for the growth of the host that favours the solute most, with a chemical potential, counted from the element at 0 K, of −2.37 eV for Pt, in equilibrium with solid Ca₅Pt₂ from the Materials Project and solid Ca₂PtAl₃ from Alexandria. The heat would be 0.40 eV on Al and 1.31 eV on Ca, in the growth that favours each. So those differences needn't be site preferences. The Cu prefers the site of Pt to that of Al by 0.61 eV where the host is grown poorest in Pt, the site of Pt to that of Al by 0.26 eV where it is poorest in Al, and the site of Al to that of Pt by 0.24 eV where it is poorest in Ca. At saturation the heat on Pt is 0.12 eV, with chemical potentials, counted from the elements at 0 K, of −0.19 eV for Cu and −2.36 eV for Pt, in equilibrium with solid Ca₃Cu₄Al₂ from Alexandria and solid Ca₂PtAl₃ from Alexandria. That heat depends on how stable solid Ca₃Cu₄Al₂ and solid Ca₂PtAl₃ really are, for which only a predicted structure was used. The higher the heat at saturation, the less dissolves.", "With the Cu on Pt, relaxing moves the nearest atoms: 4 Al by 0.03 Å outwards; 3 Ca by under 0.01 Å. The Cu ends 0.04 Å off the site, and as nearest neighbours has 4 Al at 2.55 to 2.75 Å and 3 Ca at 2.97 to 3.00 Å. By the cell's stress and the host's bulk modulus, each atom of Cu would swell the crystal by 0.5 Å³, or 2% of a mean atom's volume. The Cu has next to no moment.", "On Al the Cu would change the volume by −2.5 Å³, and has 4 Pt at 2.63 to 2.76 Å and 3 Ca at 3.10 Å. On Ca it would change the volume by −12.3 Å³, ends 0.64 Å off the site, and has 4 Al at 2.70 to 3.15 Å, 4 Pt at 2.81 to 2.97 Å and 1 Ca at 3.19 Å.", "No site between the atoms was calculated. Each cell was relaxed again after the Cu had been pushed 0.3 Å off its place, so that no symmetry could hold it. That gained no more than 0.02 eV. A lower form may still have been missed. Zero-point motion and the entropy of vibrations are left out.", "The remaining notes are on the crystal's structure and ground state.", "Learned potentials relaxed some other structures of this formula and put them higher, and DFT didn't calculate them, so one may still be lower."]}, "run_times": {"this_property": ["Choice of a supercell: 3 s on 16 vCPUs (AMD EPYC).", "r²SCAN single point, 9 runs: from 13 s (12 atoms, 768 k-points) to 2.8 min (48 atoms, 192 k-points) on 16 vCPUs (AMD EPYC), summing to 10 min.", "r²SCAN relaxation in a fixed cell, 9 runs (48 atoms, 16 k-points): from 24 s (3 steps) to 61 s (7 steps) on 16 vCPUs (AMD EPYC), summing to 5.8 min.", "Together these used 4.3 vCPU-hours.", "Its runs, timed or not, include those on the perfect crystal, but not any shared ones behind its elements' energies and its competing phases."]}}